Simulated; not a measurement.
{"formula": "CsMo3I3Cl4", "space_group": "P-31c", "property": "relaxed structure and formation energy", "method": {"name": "r²SCAN+U+rVV10 (U = 2.7 eV on Mo)", "program": "dft", "known_error": "On oxides and halides with a U in our tests, it missed measured formation enthalpies by 0.03 eV per atom and volumes by 2% on average. Its competing phases and elements may have used any of our builds. Put on one zero, their energies agreed within 0.13 meV per atom in nine of ten, but about one magnetic run in fifty ended in another state."}, "notes": ["A learned potential took the relaxation's first steps, and DFT finished it. No distortion of lower symmetry was looked for, except any that an order of spins or orbitals brings, so the crystal may be unstable against one.", "The values with spin–orbit coupling rest on a further run, with no atom moved. All the others leave it out.", "The hull is built from a list of measured and predicted phases of these elements, in the same method. Most of those were relaxed by a learned potential and then loosely by DFT, which in a few left the potential's cell as it was.", "The energies of the metals with a U, and of O₂, F₂ and Cl₂, each have a shift that is fitted to measured formation enthalpies.", "A label such as Cs1 counts that element's sites, in the structure's order.", "The formation energy is relative to bcc Cs, Mo's fitted energy, solid I₂ and Cl₂'s fitted energy.", "In our tests on five chlorides and bromides, the gap in r²SCAN with a U was up to 1.5 eV too narrow.", "With spin–orbit coupling a gap in r²SCAN+U+rVV10 is usually too narrow, so it needn't be nearer the real one than the gap without."], "caution": "Some of these results are doubtful; see the notes after them.", "structure": {"cell": {"a": 10.381, "c": 15.657}, "sites": [["Cs", "2b", 0, 0, 0], ["Cs", "2c", "1/3", "2/3", 0.25], ["Mo", "12i", 0.1876, 0.5226, 0.6823], ["I", "12i", 0.0495, 0.3582, 0.0856], ["Cl", "4f", "1/3", "2/3", 0.5562], ["Cl", "12i", 0.0583, 0.3865, 0.816]], "relaxed_in": "r²SCAN+U+rVV10 (U = 2.7 eV on Mo)", "before_relaxation": {"source": "a calculated one from the Materials Cloud three-dimensional crystals database, as copied in the data set Massive Atomic Diversity", "space_group": "P-31c", "cell": {"a": 10.379, "c": 15.902}, "sites": [["Cs", "2b", 0, 0, 0], ["Cs", "2c", "1/3", "2/3", 0.25], ["Mo", "12i", 0.1878, 0.5226, 0.6834], ["I", "12i", 0.0481, 0.356, 0.0888], ["Cl", "4f", "1/3", "2/3", 0.5621], ["Cl", "12i", 0.063, 0.3925, 0.8138]]}}, "values": {"formation_energy_eV_per_atom": -0.83, "energy_above_hull_meV_per_atom": 280, "band_gap_eV": 2.67, "gap_is_direct": true, "least_direct_gap_eV": 2.67, "density_g_per_cm3": 4.29, "volume_Å3_per_atom": 33.21, "magnetic_order": "none", "formation_energy_with_spin_orbit_eV_per_atom": -0.824, "band_gap_with_spin_orbit_eV": 2.47, "least_direct_gap_with_spin_orbit_eV": 2.47, "dimensions_of_bonding": 3, "is_polar": false, "nearest_neighbours_Å": {"Mo–Cl": 2.48, "Mo–I": 2.8, "Cs–I": 3.74, "Cs–Cl": 3.96}, "neighbours": {"Cs1": "6 I at 3.74 Å", "Cs2": "6 Cl at 3.96 Å and 6 I at 4.02 Å", "Mo": "4 Cl (1 at 2.48, 1 at 2.49 and 2 at 2.51 Å), 4 Mo (1 at 2.58, 2 at 2.61 and 1 at 2.62 Å) and 1 I at 2.80 Å", "I": "1 Mo at 2.80 Å and 2 Cs at 3.74 and 4.02 Å", "Cl1": "3 Mo at 2.48 Å", "Cl2": "3 Mo (1 at 2.49 and 2 at 2.51 Å) and 1 Cs at 3.96 Å"}, "lowest_mixture_of_other_formulas": [{"formula": "Cs3Mo2Cl9", "space_group": "P6_3/mmc", "share_of_atoms": 0.424, "formation_energy_eV_per_atom": -1.822, "structure_is_from": "the Materials Project"}, {"formula": "MoI3", "space_group": "C2/m", "share_of_atoms": 0.364, "formation_energy_eV_per_atom": -0.493, "structure_is_by_analogy": true}, {"formula": "MoCl3", "space_group": "C2/m", "share_of_atoms": 0.121, "formation_energy_eV_per_atom": -1.308, "structure_is_from": "the Materials Project"}, {"formula": "Mo", "share_of_atoms": 0.091}], "energy_above_that_mixture_meV_per_atom": 280}, "notes_on_the_results": {"notes": ["Through its 1 I and 4 Cl, Mo shares edges with 4 Mo. That count leaves out Cs.", "Another structure of this formula, one from the Materials Project in space group P31c, lies 1 meV per atom below the crystal, which counts as a tie, and has nearly the same volume.", "The lowest calculated mixture of competing phases rests on the fitted energy of Mo, with which that metal's compounds are usually off by 0.1 eV for each of its atoms, and seldom by over 0.3. Alloys and other metal-rich compounds of Mo are left out in r²SCAN+U+rVV10, and one of them might lower the mixture.", "No moments survive from a start with parallel spins.", "Occupations of the d shells' natural orbitals, out of 1 for each spin, with U = 2.7 eV on Mo: Mo, 0.69, 0.60 × 2, 0.40, 0.25 in both spins.", "The band gap is direct, at Γ.", "A U works against bonds between atoms of Mo or W, and favours moments in their place. In our tests on real crystals that kept such bonds, the U raised the energies above the hull of four oxides of the type A₂Mo₃O₈ by 90 to 125 meV per atom, but those of two other oxides by under 40. There are such bonds in this crystal, whose energy above the hull may therefore be much too high, unless the competing phases have them too.", "Its band edges weren't searched for again with spin–orbit coupling, so its gap with that may be too wide."]}, "run_times": {"relaxation_and_ground_state": ["The learned potential PET-MAD, first guess at the structure, which DFT may not use (44 atoms): 18 s on 4 vCPUs (AMD EPYC).", "r²SCAN+U+rVV10 single point, 3 runs (44 atoms): from 11 s (2×2×2 k-mesh) to 24 s (12 k-points, spin-polarised) on 16 vCPUs (AMD EPYC), summing to 52 s.", "r²SCAN+U+rVV10 relaxation (44 atoms, 12 k-points, 6 steps): 24 s on 16 vCPUs (AMD EPYC).", "r²SCAN+U+rVV10 single point with band energies, 2 runs (44 atoms, 48 k-points): 27 s (bands at 3 k-points) and 35 s (bands at 18 k-points) on 16 vCPUs (AMD EPYC).", "r²SCAN+U+rVV10+SOC single point with band energies (44 atoms, 2×2×2 k-mesh, bands at 6 k-points): 61 s on 16 vCPUs (AMD EPYC).", "Together these used 54 vCPU-minutes."]}}